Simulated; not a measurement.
{"material": "amorphous Ta₀.₆Nb₀.₄O₂.₅ on Si₃Ge", "family": "amorphous insulators on silicon, germanium and other cubic channels", "design": {"channel": "Si3Ge", "host": "Ta", "guest": "Nb", "share": 0.4, "nitrogen": 0}, "what": "one cell of amorphous Ta₀.₆Nb₀.₄O₂.₅", "formula": "Nb11Ta17O70", "method": "Quenched from the melt with the learned potential PET-MAD, which also gave the vibrations, and relaxed with its cell in r²SCAN (our DFT code). The gap with vibrations is from one snapshot, so its difference from the gap at rest is noisy. A gap is at Γ. It passes over one filled level for every 20 anions, and up to as many empty ones that are spread over fewer than ten atoms. The optical permittivity is from r²SCAN in VASP.", "check_against_measurements": {"summary": "This method failed its check, against internal photoemission from one group on 12 channels and photoemission from seven groups on silicon. Between channels, a change in the insulator's conduction edge over the channel's valence edge was 0.68 eV off (root mean square), where 0.5 was allowed and predicting no change gives 0.70. A change of insulator was 0.69 eV off for electrons, against 0.64, and 0.87 for holes, against 0.92. Without silica, both were about twice as far off as predicting no change. Against internal photoemission, the conduction edges of insulators other than silica lay 0.5 eV too low on silicon, on average, and 0.5 eV too high on germanium. Barriers for holes were 0.7 eV too high on average, and Al₂O₃'s and HfO₂'s on silicon 0.9 to 2.3 eV too high. Nine of the alloy channels weren't compared, SiGe among them. The channel's gap, which the barrier for electrons subtracts, is unchecked, as are the density, the permittivity and the bonds.", "properties": {}}, "caveats": ["By our own rule, a cell is partly crystallised if its cations' strongest Bragg peak is over half a perfect crystal's. Glassy ones have 0.15 to 0.4 of it, and some lie between.", "The hybrid's gaps of these glasses can miss those of real films by about 2 eV either way. Silica's is 9.9 eV against a measured 8.9 (Afanas'ev and Stesmans, 2000)."], "quench_ps": 13.8, "partly_crystallised": false, "density_g_cm3": 5.567, "optical_permittivity_zz": 3.992, "gap_ev": {"r2scan": 3.777, "hse06": 4.831, "dielectric_dependent_pbe0": 5.6, "dielectric_dependent_pbe0_with_vibrations": 5.607}, "cations": {"Nb": {"anions_around": 5.273, "median_bond_angstrom": 1.936}, "Ta": {"anions_around": 5.471, "median_bond_angstrom": 1.955}}, "largest_force_left_ev_angstrom": 0.032, "structure_from_learned_potential": {"lattice_angstrom": [[11.591, 0.0, 0.0], [0.0, 11.591, 0.0], [0.0, 0.0, 11.591]], "sites_fractional": [["Nb", 0.128, 0.9824, 0.8202], ["Nb", 0.8102, 0.94, 0.1434], ["Nb", 0.1064, 0.0869, 0.2511], ["O", 0.9682, 0.9545, 0.5108], ["Ta", 0.1173, 0.6706, 0.3076], ["O", 0.244, 0.4302, 0.8564], ["O", 0.9032, 0.8022, 0.1156], ["Ta", 0.7209, 0.6714, 0.0954], ["O", 0.668, 0.1165, 0.711], ["O", 0.1202, 0.69, 0.4849], ["O", 0.0776, 0.8784, 0.9473], ["O", 0.2785, 0.7191, 0.3139], ["O", 0.4698, 0.1443, 0.8218], ["Nb", 0.6396, 0.2926, 0.4047], ["O", 0.6237, 0.963, 0.8877], ["O", 0.4907, 0.5733, 0.2977], ["O", 0.2969, 0.6673, 0.899], ["O", 0.1653, 0.1106, 0.9196], ["O", 0.5227, 0.3024, 0.2885], ["O", 0.6763, 0.3921, 0.5341], ["O", 0.5534, 0.2007, 0.5028], ["O", 0.103, 0.2486, 0.2523], ["Nb", 0.8753, 0.8923, 0.6246], ["O", 0.6854, 0.8373, 0.1195], ["Ta", 0.7471, 0.0832, 0.8584], ["O", 0.6136, 0.7966, 0.6824], ["Ta", 0.8335, 0.4742, 0.5802], ["Ta", 0.2969, 0.5466, 0.7695], ["O", 0.0713, 0.2935, 0.8173], ["O", 0.1999, 0.9391, 0.1622], ["O", 0.8901, 0.1586, 0.5675], ["O", 0.7198, 0.5336, 0.6979], ["O", 0.6806, 0.441, 0.2927], ["O", 0.4951, 0.0998, 0.077], ["O", 0.2019, 0.0365, 0.3707], ["Ta", 0.8211, 0.55, 0.3154], ["Ta", 0.5894, 0.6424, 0.4026], ["O", 0.2732, 0.3291, 0.3874], ["O", 0.5418, 0.7875, 0.4503], ["O", 0.9906, 0.9996, 0.1514], ["Ta", 0.5262, 0.4396, 0.1926], ["O", 0.0388, 0.8455, 0.707], ["O", 0.3507, 0.2647, 0.9546], ["O", 0.9693, 0.552, 0.6255], ["Ta", 0.8515, 0.0631, 0.4398], ["Ta", 0.2152, 0.3692, 0.2316], ["Ta", 0.9808, 0.2228, 0.6922], ["Ta", 0.1904, 0.2815, 0.9303], ["O", 0.3991, 0.9396, 0.2635], ["O", 0.741, 0.7081, 0.9321], ["Nb", 0.0646, 0.8481, 0.1044], ["O", 0.387, 0.7613, 0.7028], ["O", 0.5208, 0.5601, 0.5319], ["O", 0.3278, 0.8661, 0.495], ["O", 0.3463, 0.2085, 0.6138], ["O", 0.5393, 0.3264, 0.7022], ["Ta", 0.5736, 0.4782, 0.6627], ["Ta", 0.2649, 0.8802, 0.348], ["O", 0.5184, 0.7659, 0.8947], ["O", 0.0754, 0.0768, 0.7036], ["O", 0.9545, 0.6411, 0.3282], ["O", 0.7907, 0.9831, 0.2938], ["O", 0.2921, 0.4569, 0.6237], ["O", 0.757, 0.1936, 0.374], ["Nb", 0.36, 0.0157, 0.1268], ["O", 0.5964, 0.5741, 0.0966], ["Ta", 0.2546, 0.3172, 0.5486], ["O", 0.3618, 0.4211, 0.1785], ["O", 0.1119, 0.6976, 0.1395], ["O", 0.3548, 0.9084, 0.0001], ["O", 0.8069, 0.9171, 0.7829], ["O", 0.876, 0.3515, 0.6734], ["O", 0.9815, 0.1009, 0.3484], ["O", 0.8317, 0.5617, 0.1457], ["O", 0.2699, 0.9265, 0.7879], ["O", 0.7036, 0.6775, 0.2773], ["O", 0.5471, 0.3547, 0.0521], ["Ta", 0.667, 0.8197, 0.833], ["Nb", 0.4676, 0.8448, 0.5906], ["Nb", 0.5182, 0.1598, 0.6675], ["O", 0.8796, 0.7403, 0.5933], ["O", 0.1668, 0.6352, 0.7194], ["O", 0.2699, 0.1413, 0.1603], ["O", 0.147, 0.5037, 0.2784], ["O", 0.463, 0.5412, 0.7672], ["O", 0.8887, 0.1445, 0.811], ["O", 0.7954, 0.0403, 0.0188], ["Ta", 0.5081, 0.2181, 0.9685], ["Nb", 0.3669, 0.8048, 0.8715], ["O", 0.6674, 0.2098, 0.9204], ["Nb", 0.0504, 0.6957, 0.6249], ["O", 0.8806, 0.4365, 0.4239], ["O", 0.7429, 0.5974, 0.4655], ["O", 0.755, 0.9614, 0.5361], ["O", 0.479, 0.9959, 0.6261], ["O", 0.096, 0.8386, 0.3129], ["O", 0.1037, 0.2816, 0.5831], ["O", 0.1541, 0.3496, 0.0683]]}, "structure_after_r2scan": {"lattice_angstrom": [[11.702, -0.173, -0.231], [-0.173, 11.887, 0.09], [-0.231, 0.09, 11.196]], "sites_fractional": [["Nb", 0.1294, 0.971, 0.8223], ["Nb", 0.826, 0.9348, 0.1367], ["Nb", 0.1104, 0.0932, 0.26], ["O", 0.9829, 0.9921, 0.4794], ["Ta", 0.111, 0.6448, 0.3103], ["O", 0.2313, 0.4355, 0.9063], ["O", 0.9043, 0.7939, 0.1148], ["Ta", 0.7232, 0.6775, 0.0862], ["O", 0.6615, 0.1337, 0.708], ["O", 0.1181, 0.67, 0.4931], ["O", 0.0798, 0.8749, 0.9491], ["O", 0.2717, 0.6974, 0.3224], ["O", 0.4682, 0.1428, 0.8249], ["Nb", 0.6319, 0.2984, 0.4002], ["O", 0.6314, 0.9633, 0.8744], ["O", 0.4933, 0.5773, 0.2896], ["O", 0.3106, 0.6711, 0.9102], ["O", 0.1615, 0.1051, 0.908], ["O", 0.5113, 0.3164, 0.2842], ["O", 0.6628, 0.3968, 0.5348], ["O", 0.5473, 0.2031, 0.4963], ["O", 0.1921, 0.228, 0.3093], ["Nb", 0.9152, 0.928, 0.6126], ["O", 0.6952, 0.8402, 0.1091], ["Ta", 0.7443, 0.0888, 0.8534], ["O", 0.6173, 0.8014, 0.6666], ["Ta", 0.8155, 0.475, 0.594], ["Ta", 0.2824, 0.5394, 0.8012], ["O", 0.0884, 0.2883, 0.8111], ["O", 0.2295, 0.8767, 0.1504], ["O", 0.8929, 0.1849, 0.5499], ["O", 0.7026, 0.5206, 0.7161], ["O", 0.677, 0.4433, 0.2809], ["O", 0.4813, 0.113, 0.097], ["O", 0.1819, 0.0006, 0.3659], ["Ta", 0.8105, 0.5548, 0.3196], ["Ta", 0.5855, 0.6488, 0.4042], ["O", 0.2948, 0.3871, 0.4115], ["O", 0.5364, 0.7913, 0.4363], ["O", 0.0126, 0.9798, 0.1618], ["Ta", 0.526, 0.4508, 0.1809], ["O", 0.061, 0.8438, 0.706], ["O", 0.3459, 0.2568, 0.9529], ["O", 0.9309, 0.5819, 0.6454], ["Ta", 0.8547, 0.0882, 0.4184], ["Ta", 0.2293, 0.3745, 0.2473], ["Ta", 0.9783, 0.2269, 0.6903], ["Ta", 0.1891, 0.2683, 0.9459], ["O", 0.3988, 0.9388, 0.2754], ["O", 0.7505, 0.7135, 0.9198], ["Nb", 0.0698, 0.8273, 0.1125], ["O", 0.393, 0.7733, 0.6987], ["O", 0.5146, 0.5681, 0.5351], ["O", 0.3259, 0.859, 0.4909], ["O", 0.3413, 0.2014, 0.6063], ["O", 0.5206, 0.3275, 0.6982], ["Ta", 0.5532, 0.4795, 0.6728], ["Ta", 0.261, 0.8561, 0.3346], ["O", 0.5343, 0.7705, 0.8858], ["O", 0.0301, 0.0553, 0.706], ["O", 0.9505, 0.6333, 0.3371], ["O", 0.7983, 0.9911, 0.2836], ["O", 0.2776, 0.4364, 0.6632], ["O", 0.7425, 0.2018, 0.3585], ["Nb", 0.3599, 0.0011, 0.1271], ["O", 0.5958, 0.5808, 0.0827], ["Ta", 0.2521, 0.3188, 0.5573], ["O", 0.3576, 0.4326, 0.1692], ["O", 0.0974, 0.6728, 0.1379], ["O", 0.3914, 0.9098, 0.9993], ["O", 0.815, 0.9272, 0.7687], ["O", 0.8874, 0.3612, 0.6807], ["O", 0.9742, 0.1487, 0.3111], ["O", 0.8257, 0.5685, 0.1448], ["O", 0.2729, 0.9252, 0.7975], ["O", 0.7016, 0.6796, 0.2754], ["O", 0.541, 0.3613, 0.0407], ["Ta", 0.6835, 0.8287, 0.8172], ["Nb", 0.4697, 0.852, 0.5799], ["Nb", 0.5066, 0.1616, 0.662], ["O", 0.9074, 0.7816, 0.5638], ["O", 0.1563, 0.6201, 0.7347], ["O", 0.2363, 0.0947, 0.1337], ["O", 0.1271, 0.4856, 0.2787], ["O", 0.4492, 0.5376, 0.7796], ["O", 0.8784, 0.1672, 0.8102], ["O", 0.8175, 0.0325, 0.0086], ["Ta", 0.5067, 0.2162, 0.9741], ["Nb", 0.3837, 0.8042, 0.8694], ["O", 0.6647, 0.1937, 0.9415], ["Nb", 0.0455, 0.6953, 0.6301], ["O", 0.8642, 0.4418, 0.4361], ["O", 0.736, 0.6016, 0.4733], ["O", 0.7801, 0.9881, 0.5321], ["O", 0.4813, 0.0005, 0.6181], ["O", 0.0934, 0.8121, 0.3042], ["O", 0.1026, 0.2724, 0.5744], ["O", 0.1471, 0.3114, 0.0976]]}, "run_times": ["r²SCAN and HSE06 on the channel's crystal in our DFT code (8 atoms): 120 s on 16 vCPUs (Intel Xeon).", "melt, quench and vibrations of the glass with PET-MAD, 6 runs (98 atoms): 1,461 to 2,230 s each on 4 vCPUs (AMD EPYC).", "r²SCAN relaxation of the glass in our DFT code, 6 runs (98 atoms): 199 to 407 s each on 16 vCPUs (AMD EPYC).", "levels of the glass in our DFT code, once with HSE06 and twice with dielectric-dependent PBE0, 6 runs (98 atoms): 219 to 662 s each on 16 vCPUs (AMD EPYC, Intel Xeon).", "melt and quench of the insulator on the channel with PET-MAD, 10 runs (216 atoms): 791 to 1,218 s each on 16 vCPUs (AMD EPYC, Intel Xeon).", "r²SCAN relaxation of the stack in our DFT code, 10 runs (216 atoms): 225 to 637 s each on 16 vCPUs (AMD EPYC, Intel Xeon)."]}